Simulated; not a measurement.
{"formula": "MgZnS2", "space_group": "P-4m2", "property": "elastic stiffness", "method": {"name": "r²SCAN, from the stresses under strains of about 1% with the atoms relaxed, at 0 K", "program": "dft", "known_error": "In our tests of r²SCAN on semiconductors and insulators without moments, the bulk modulus was typically 6% from the measured one (167 crystals), and the shear modulus 4%, mostly too high (57)."}, "notes": ["The constants are the independent ones, in Voigt's notation, with x along a and y in the plane of a and b.", "The first three moduli are a polycrystal's, as Hill's means of Reuss's and Voigt's bounds, and they give the sound speeds and the Debye temperature. The hydrostatic bulk modulus is a single crystal's, in the limit of zero pressure. The minimum conductivity is Cahill's estimate of what vibrations alone would carry in the same solid fully disordered, at high temperature, and isn't the crystal's.", "An elastically stable crystal can still have unstable vibrations.", "The remaining notes are on the crystal's structure and ground state.", "The gap in r²SCAN is typically 20 to 30% too narrow, by our tests."], "structure": {"cell": {"a": 3.901, "c": 5.545}, "sites": [["Mg", "1a", 0, 0, 0], ["Zn", "1c", 0.5, 0.5, 0.5], ["S", "2g", 0, 0.5, 0.2626]], "relaxed_in": "r²SCAN", "starting_structure": "a calculated one from the Materials Project"}, "values": {"bulk_modulus_GPa": 68.3, "shear_modulus_GPa": 26.5, "young_modulus_GPa": 70.5, "poisson_ratio": 0.33, "elastically_stable": true, "elastic_constants_GPa": {"C11": 114, "C12": 32.6, "C13": 57.6, "C33": 91.7, "C44": 36.5, "C66": 14.7}, "density_g_per_cm3": 3.03, "hydrostatic_bulk_modulus_GPa": 68.3, "bulk_modulus_bounds_GPa": [68.3, 68.3], "shear_modulus_bounds_GPa": [24.1, 29.0], "universal_anisotropy_index": 1.0, "bulk_over_shear_modulus": 2.58, "young_moduli_along_x_y_z_GPa": [77.6, 77.6, 46.4], "linear_compressibilities_along_x_y_z_per_TPa": [5.02, 5.02, 4.6], "longitudinal_sound_speed_km_per_s": 5.85, "transverse_sound_speed_km_per_s": 2.96, "mean_sound_speed_km_per_s": 3.32, "debye_temperature_K": 358, "minimum_lattice_thermal_conductivity_W_per_m_K": 0.86}, "ground_state": {"method": "r²SCAN", "program": "dft", "energy_above_hull_meV_per_atom": 31, "magnetic_order": "none"}, "run_times": {"this_property": ["r²SCAN relaxation in a fixed cell for the elastic constants, 4 runs (4 atoms, 216 k-points): from 5 s (2 steps) to 14 s (4 steps) on 4 vCPUs, summing to 36 s."]}}